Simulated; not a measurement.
{"formula": "UCu4Au", "space_group": "F-43m", "property": "Bader charges", "method": {"name": "r²SCAN, with Bader's analysis of the density", "program": "our DFT code", "known_error": "In our tests on over 100 crystals, our DFT code's and VASP's mean charges of an element differed by 0.01 e in the median, and by about 0.3 e at most, in perchlorates, where our DFT code's match a calculation with all the electrons."}, "notes": ["A Bader charge is not an oxidation state: in a salt it's usually smaller, and in an alloy it also counts how the atoms share the space.", "Our own script averages the atoms' charges, and gives any maximum of the density on a bond between two like atoms of a non-metal or metalloid to those atoms.", "Electrons between the atoms, as in an electride, count as an atom's unless the density has a maximum there.", "The values leave out spin–orbit coupling.", "The remaining notes are on the crystal's structure and ground state.", "A partly filled 5f shell has several states in r²SCAN, and a calculation can end in one that is up to 0.1 eV per atom above the lowest, with another gap and another ranking of the magnetic orders. In our tests, r²SCAN's volumes for metals with moments on uranium ran from 4% too small to 7% too large.", "DFT can miss strong correlation in the 5f bands of uranium, so the real states at the Fermi level may be quite different.", "r²SCAN can give a metal moments that are too large, or that the real one lacks, and can choose the wrong order."], "caution": "The crystal's structure or ground state is in some doubt; see the notes after the results.", "structure": {"cell": {"a": 7.128}, "sites": [["U", "4a", 0, 0, 0], ["Cu", "16e", 0.6237, 0.6237, 0.6237], ["Au", "4c", 0.25, 0.25, 0.25]], "relaxed_in": "r²SCAN", "starting_structure": "a calculated one from the Materials Project"}, "values": {"mean_charges_e": {"U": 1.52, "Cu": -0.17, "Au": -0.85}, "mean_basin_volumes_Å3": {"U": 19.0, "Cu": 12.6, "Au": 21.0}}, "ground_state": {"method": "r²SCAN", "program": "our DFT code", "energy_above_hull_meV_per_atom": 0, "magnetic_order": "antiferromagnetic"}, "notes_on_the_results": {"notes": ["The remaining notes are on the crystal's structure and ground state.", "The ground state's moments on uranium are the spins alone, without the orbital moments that spin–orbit coupling brings. The real moments on uranium, and their order, may be quite different, and in many such metals they vanish.", "In its magnetic order, a distortion strains the crystal by up to 0.7% and shifts atoms by up to 0.02 Å, which is averaged out in the structure that is given."]}, "run_times": {"this_property": ["Our DFT code, r²SCAN single point with Bader charges (12 atoms, 500 k-points, spin-polarised): 48 s on 16 vCPUs (AMD EPYC)."]}}